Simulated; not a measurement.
{"formula": "PdPt2Cu5", "space_group": "I4/mmm", "property": "Bader charges", "method": {"name": "r²SCAN, with Bader's analysis of the density", "program": "our DFT code", "known_error": "In our tests on over 100 crystals, our DFT code's and VASP's mean charges of an element differed by 0.01 e in the median, and by about 0.3 e at most, in perchlorates, where our DFT code's match a calculation with all the electrons."}, "notes": ["Sites are numbered by element in the order of the structure's list, and are given only where an element's atoms differ by 0.05 e or more.", "A Bader charge is not an oxidation state: in a salt it's usually smaller, and in an alloy it also counts how the atoms share the space.", "Our own script averages the atoms' charges, and gives any maximum of the density on a bond between two like atoms of a non-metal or metalloid to those atoms.", "Electrons between the atoms, as in an electride, count as an atom's unless the density has a maximum there.", "The values leave out spin–orbit coupling."], "structure": {"cell": {"a": 5.956, "c": 5.837}, "sites": [["Pd", "2a", 0, 0, 0], ["Pt", "4c", 0, 0.5, 0], ["Cu", "2b", 0, 0, 0.5], ["Cu", "8f", 0.25, 0.25, 0.25]], "relaxed_in": "r²SCAN", "starting_structure": "a calculated one from the Alexandria database"}, "values": {"mean_charges_e": {"Pd": -0.24, "Pt": -0.56, "Cu": 0.27}, "charges_of_unlike_sites_e": {"Cu1": 0.22, "Cu2": 0.28}, "mean_basin_volumes_Å3": {"Pd": 15.2, "Pt": 17.4, "Cu": 10.7}}, "ground_state": {"method": "r²SCAN", "program": "our DFT code", "energy_above_hull_meV_per_atom": 17, "magnetic_order": "none"}, "run_times": {"this_property": ["Our DFT code, r²SCAN single point with Bader charges (8 atoms, 864 k-points): 23 s on 4 vCPUs (AMD EPYC)."]}}